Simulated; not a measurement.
{"series": "Core levels after a step on several surfaces: first BCl₃ binds at X–H and loses Cl as HCl; and in this step the grafted group loses Cl as HCl to another X–H", "what_changes": "the surface", "about": "These values are gathered from the members' own records, and the series may have further members that aren't given here. A pair of members is compared in the methods that have both. The methods disagree on it if two put it in opposite orders, each by more than any stated margin, and it's otherwise too close to tell if one is within that margin. Signs are counted likewise. A percentage is null where the mean size is within the margin. Agreement between methods doesn't show that they're right.", "quantities": [{"quantity": "B 1s binding energy from the clean face's vacuum level, in eV", "methods_and_checks": ["Plane-wave PAW DFT in VASP 6.6.1, as the difference of total energies with and without a core hole, corrected on a surface for the hole's periodic images. Each functional takes the same structure, which r²SCAN+rVV10 in our DFT code relaxed, mostly from a learned potential's proposal. Each element's binding energies are tied to one measured line, so the functionals' agreement on their size shows little, and it's their changes between members that test them. The runs have a frozen core, and on our test molecules r²SCAN's 2p shifts of Al, Si, P and S were on average 6 to 7% larger than all-electron PySCF's, by up to 0.6 eV, and some metals' were off by as large a share or more. A small shift whose initial- and final-state parts nearly cancel can be off by a larger one. A member with unlike atoms of an element gives the sort that its note names. Unless the quantity names an element, that atom can be of another element from one member to the next, as the one that binds comes first. Outside metals each face has its own zero, its vacuum level, so a change of binding energy between faces includes that of their potentials, and spectra wouldn't show it as it stands. Members can differ in their site and coverage, and their own records have the known errors."], "members": [{"member": "amorphous InGaZnO₄ with 6.9 OH per nm²", "note": "1s of B in BCl, bonded to Cl, and to 2 O of the surface; its sort is unchecked against measurements", "r²SCAN": 196.72, "HSE06": 196.71, "PBEsol": 196.68}, {"member": "amorphous SiO₂ with 4.1 OH per nm²", "note": "1s of B in BCl, bonded to Cl, and to 2 O of the surface; its sort is unchecked against measurements", "r²SCAN": 199.15, "HSE06": 199.11, "PBEsol": 199.07}, {"member": "hydroxylated α-Al₂O₃(0001), with 15.3 bridging OH per nm²", "note": "1s of B in BCl, bonded to Cl, and to 3 O of the surface; its sort is unchecked against measurements", "r²SCAN": 196.65, "HSE06": 196.56, "PBEsol": 196.64}, {"member": "α-cristobalite SiO₂(101) with 4.9 single silanols per nm²", "note": "1s of B in BCl, bonded to Cl, and to 2 O of the surface; its sort is unchecked against measurements", "r²SCAN": 199.39, "HSE06": 199.36, "PBEsol": 199.3}], "agreement": {"margin": 0.1, "all methods": {"on_each_member's_sign": {"agree": 4, "disagree": 0}, "on_each_pair's_order": {"agree": 5, "disagree": 0, "too_close_to_tell": 1}}, "HSE06 against r²SCAN": {"on_each_member's_sign": {"agree": 4, "disagree": 0}, "on_each_pair's_order": {"agree": 5, "disagree": 0, "too_close_to_tell": 1}, "mean_difference": -0.0425, "mean_absolute_difference_as_percent_of_the_mean_size": 0.0, "mean_absolute_difference_in_changes_between_members_as_percent_of_their_mean_size": 2.3}, "PBEsol against r²SCAN": {"on_each_member's_sign": {"agree": 4, "disagree": 0}, "on_each_pair's_order": {"agree": 5, "disagree": 0, "too_close_to_tell": 1}, "mean_difference": -0.055, "mean_absolute_difference_as_percent_of_the_mean_size": 0.0, "mean_absolute_difference_in_changes_between_members_as_percent_of_their_mean_size": 2.6}}}, {"quantity": "Cl 2p3/2 binding energy from the clean face's vacuum level, in eV", "methods_and_checks": ["Plane-wave PAW DFT in VASP 6.6.1, as the difference of total energies with and without a core hole, corrected on a surface for the hole's periodic images. Each functional takes the same structure, which r²SCAN+rVV10 in our DFT code relaxed, mostly from a learned potential's proposal. Each element's binding energies are tied to one measured line, so the functionals' agreement on their size shows little, and it's their changes between members that test them. The runs have a frozen core, and on our test molecules r²SCAN's 2p shifts of Al, Si, P and S were on average 6 to 7% larger than all-electron PySCF's, by up to 0.6 eV, and some metals' were off by as large a share or more. A small shift whose initial- and final-state parts nearly cancel can be off by a larger one. A member with unlike atoms of an element gives the sort that its note names. Unless the quantity names an element, that atom can be of another element from one member to the next, as the one that binds comes first. Outside metals each face has its own zero, its vacuum level, so a change of binding energy between faces includes that of their potentials, and spectra wouldn't show it as it stands. Members can differ in their site and coverage, and their own records have the known errors."], "members": [{"member": "amorphous InGaZnO₄ with 6.9 OH per nm²", "note": "2p3/2 of Cl in BCl, bonded to B; its sort is unchecked against measurements", "r²SCAN": 204.03, "HSE06": 204.08, "PBEsol": 203.99}, {"member": "amorphous SiO₂ with 4.1 OH per nm²", "note": "2p3/2 of Cl in BCl, bonded to B; its sort is unchecked against measurements", "r²SCAN": 205.8, "HSE06": 205.82, "PBEsol": 205.76}, {"member": "hydroxylated α-Al₂O₃(0001), with 15.3 bridging OH per nm²", "note": "2p3/2 of Cl in BCl, bonded to B; its sort is unchecked against measurements", "r²SCAN": 202.51, "HSE06": 202.48, "PBEsol": 202.56}, {"member": "α-cristobalite SiO₂(101) with 4.9 single silanols per nm²", "note": "2p3/2 of Cl in BCl, bonded to B; its sort is unchecked against measurements", "r²SCAN": 205.86, "HSE06": 205.88, "PBEsol": 205.84}], "agreement": {"margin": 0.1, "all methods": {"on_each_member's_sign": {"agree": 4, "disagree": 0}, "on_each_pair's_order": {"agree": 5, "disagree": 0, "too_close_to_tell": 1}}, "HSE06 against r²SCAN": {"on_each_member's_sign": {"agree": 4, "disagree": 0}, "on_each_pair's_order": {"agree": 5, "disagree": 0, "too_close_to_tell": 1}, "mean_difference": 0.015, "mean_absolute_difference_as_percent_of_the_mean_size": 0.0, "mean_absolute_difference_in_changes_between_members_as_percent_of_their_mean_size": 2.0}, "PBEsol against r²SCAN": {"on_each_member's_sign": {"agree": 4, "disagree": 0}, "on_each_pair's_order": {"agree": 5, "disagree": 0, "too_close_to_tell": 1}, "mean_difference": -0.0125, "mean_absolute_difference_as_percent_of_the_mean_size": 0.0, "mean_absolute_difference_in_changes_between_members_as_percent_of_their_mean_size": 2.5}}}, {"quantity": "shift from the substrate's own line, of a surface atom that the species has changed, in eV", "methods_and_checks": ["Plane-wave PAW DFT in VASP 6.6.1, as the difference of total energies with and without a core hole, corrected on a surface for the hole's periodic images. Each functional takes the same structure, which r²SCAN+rVV10 in our DFT code relaxed, mostly from a learned potential's proposal. Each element's binding energies are tied to one measured line, so the functionals' agreement on their size shows little, and it's their changes between members that test them. The runs have a frozen core, and on our test molecules r²SCAN's 2p shifts of Al, Si, P and S were on average 6 to 7% larger than all-electron PySCF's, by up to 0.6 eV, and some metals' were off by as large a share or more. A small shift whose initial- and final-state parts nearly cancel can be off by a larger one. A member with unlike atoms of an element gives the sort that its note names. Unless the quantity names an element, that atom can be of another element from one member to the next, as the one that binds comes first. Outside metals each face has its own zero, its vacuum level, so a change of binding energy between faces includes that of their potentials, and spectra wouldn't show it as it stands. Members can differ in their site and coverage, and their own records have the known errors."], "members": [{"member": "amorphous InGaZnO₄ with 6.9 OH per nm²", "note": "1s of surface O bonded to In and Zn, and to B of the species; its sort is unchecked against measurements", "r²SCAN": 1.06, "HSE06": 1.09, "PBEsol": 1.02}, {"member": "amorphous SiO₂ with 4.1 OH per nm²", "note": "1s of surface O bonded to Si, and to B of the species; its sort is unchecked against measurements", "r²SCAN": 0.23, "HSE06": 0.25, "PBEsol": 0.26}, {"member": "hydroxylated α-Al₂O₃(0001), with 15.3 bridging OH per nm²", "note": "1s of surface O bonded to 2 Al, and to B of the species; its sort is unchecked against measurements", "r²SCAN": 0.6, "HSE06": 0.61, "PBEsol": 0.59}, {"member": "α-cristobalite SiO₂(101) with 4.9 single silanols per nm²", "note": "1s of surface O bonded to Si, and to B of the species; its sort is unchecked against measurements", "r²SCAN": 0.44, "HSE06": 0.46, "PBEsol": 0.47}], "agreement": {"margin": 0.1, "all methods": {"on_each_member's_sign": {"agree": 4, "disagree": 0}, "on_each_pair's_order": {"agree": 6, "disagree": 0}}, "HSE06 against r²SCAN": {"on_each_member's_sign": {"agree": 4, "disagree": 0}, "on_each_pair's_order": {"agree": 6, "disagree": 0}, "mean_difference": 0.02, "mean_absolute_difference_as_percent_of_the_mean_size": 3.4, "mean_absolute_difference_in_changes_between_members_as_percent_of_their_mean_size": 2.3}, "PBEsol against r²SCAN": {"on_each_member's_sign": {"agree": 4, "disagree": 0}, "on_each_pair's_order": {"agree": 6, "disagree": 0}, "mean_difference": 0.0025, "mean_absolute_difference_as_percent_of_the_mean_size": 4.7, "mean_absolute_difference_in_changes_between_members_as_percent_of_their_mean_size": 9.4}}}]}